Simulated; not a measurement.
{"formula": "LaNiB3O7", "space_group": "Cmme", "property": "lattice thermal conductivity", "of": {"temperature_K": 600}, "method": {"name": "the phonons' Boltzmann equation with three-phonon, four-phonon and isotope scattering but none by spins, and wave-like tunnelling between branches, on forces from r²SCAN+U", "program": "The DFT code, phono3py 4.13 and FourPhonon 1.3, with our own scripts for the force constants", "known_error": "In our test of r²SCAN near 300 K on 44 crystals that are bonded in three dimensions, it lay typically 13% above single crystals' measured values and 50% above polycrystals', and one in ten was off by a factor of 2. None of those was a metal or a magnet, or held hydrogen."}, "notes": ["The crystal is taken as perfectly ordered, and any mixing of its elements on one kind of site, as in a solid solution, would usually lower the conductivity, and greatly if their masses differ widely.", "The conductivity is a mean over directions, for the perfect lattice as it is at 0 K, whether or not that survives to this temperature.", "The force constants were fitted to the forces in 58 randomly displaced supercells, with Born charges found by perturbation theory with PBEsol+U, on the crystal as relaxed in that, with a U of 6.2 eV on Ni.", "The forces are those of the antiferromagnetic state that was calculated, at 0 K. Heat that the spins carry is left out, and so is their scattering of phonons. That scattering would lower the lattice's part, above all where the spins are disordered. In our test at 300 K, MnF₂, MnO and MnTe, and NiO and Fe₂O₃ with a U, came out at 0.7 to 1.4 times their measured conductivities, but Cr₂O₃ at 3.4 times.", "The strongest bonds set the cubic forces' share, which says little of a loosely held atom.", "The carriers' medians are weighted by the heat that each mode carries, and that of the free path needn't be the product of the other two. These medians follow whichever modes still carry the heat, so more scattering can raise them.", "Branches are counted from the lowest at each wavevector.", "The phonons' mesh has 270 wavevectors, and a listed mode's share of the heat is that of all its equivalent wavevectors together. The modes nearest Γ also stand for the longer waves that the mesh misses, so their shares, and those of the lowest frequencies, depend on the mesh.", "Tunnelling between branches is in the conductivity, and is left out of the shares of the heat and of the medians.", "The heat capacity and the diffusivity too are the vibrations' alone.", "Wavevectors q are in the reciprocal axes of the conventional cell. After ≡ comes the shortest equivalent one.", "The remaining notes are on the crystal's structure and ground state.", "In our tests on oxides of divalent Mn or Ni, the gap in r²SCAN with a U was mostly too narrow, by up to 1.8 eV.", "r²SCAN+U can choose the wrong magnetic order, or give one to a crystal that really has none."], "values": {"conductivity_W_per_m_K": 6.1, "conductivity_by_axis_W_per_m_K": {"a": 6.3, "b": 6.7, "c": 5.2}, "isotopically_pure_conductivity_W_per_m_K": 6.1, "conductivity_in_100_nm_grains_W_per_m_K": 4.9, "conductivity_by_axis_within_one_100_nm_grain_W_per_m_K": {"a": 5.3, "b": 5.7, "c": 3.8}, "frequency_below_which_heat_is_carried_in_100_nm_grains_cm-1": {"50%": 180, "90%": 686}, "percent_of_heat_by_the_lowest_three_branches_in_100_nm_grains": 36, "lattice_thermal_diffusivity_mm2_per_s": 1.6, "isochoric_heat_capacity_MJ_per_m3_K": 3.8, "heat_carriers": {"median_free_path_nm": 7.7, "median_speed_km_per_s": 3.7, "median_lifetime_ps": 3.2, "percent_of_heat_capacity_that_carries_half_the_heat": 1.2}, "frequency_below_which_heat_is_carried_cm-1": {"50%": 103, "90%": 677}, "percent_of_heat_by_frequency_cm-1": {"0 to 100": 48, "100 to 200": 15, "200 to 300": 9, "300 to 400": 5, "400 to 500": 6, "500 to 600": 4, "600 to 700": 5, "700 to 800": 2, "800 to 900": 2, "over 900": 4}, "percent_of_heat_by_branch": {"1": 11, "2": 22, "3": 15, "4": 5, "5": 2, "6": 2, "7 to 72": 43}, "modes_that_carry_the_most_heat": [{"branch": 3, "at": "q = (0, 0, 1/9)", "equivalent_wavevectors": 2, "frequency_cm-1": 66, "speed_km_per_s": 7.8, "lifetime_ps": 21, "percent_of_heat": 6.0}, {"branch": 2, "at": "q = (0, 1/3, 1/9)", "equivalent_wavevectors": 4, "frequency_cm-1": 62, "speed_km_per_s": 4.4, "lifetime_ps": 22, "percent_of_heat": 3.8}, {"branch": 2, "at": "q = (1/5, 0, 1/9)", "equivalent_wavevectors": 4, "frequency_cm-1": 57, "speed_km_per_s": 4.4, "lifetime_ps": 22, "percent_of_heat": 3.5}, {"branch": 3, "at": "q = (1/5, 0, 0)", "equivalent_wavevectors": 2, "frequency_cm-1": 69, "speed_km_per_s": 7.5, "lifetime_ps": 12, "percent_of_heat": 3.4}, {"branch": 3, "at": "q = (0, 1/3, 0)", "equivalent_wavevectors": 2, "frequency_cm-1": 84, "speed_km_per_s": 7.9, "lifetime_ps": 8.2, "percent_of_heat": 2.9}, {"branch": 2, "at": "q = (1/5, 1/3, 1/9)", "equivalent_wavevectors": 8, "frequency_cm-1": 69, "speed_km_per_s": 3.8, "lifetime_ps": 10, "percent_of_heat": 2.3}, {"branch": 4, "at": "q = (0, 1/3, 1/9)", "equivalent_wavevectors": 4, "frequency_cm-1": 99, "speed_km_per_s": 6.3, "lifetime_ps": 6.1, "percent_of_heat": 2.2}, {"branch": 2, "at": "q = (1/5, 0, 0)", "equivalent_wavevectors": 2, "frequency_cm-1": 40, "speed_km_per_s": 4.6, "lifetime_ps": 18, "percent_of_heat": 1.8}], "heat_capacity_weighted_anharmonic_linewidth_percent_of_frequency": 2.3, "cubic_forces_at_classical_thermal_displacements_percent_of_harmonic": 15, "four_phonon_percent_of_heat_carrying_phonons_scattering": 10, "tunnelling_percent_of_conductivity": 16}, "structure": {"cell": {"a": 8.032, "b": 11.842, "c": 4.605}, "sites": [["La", "4e", 0.25, 0.25, 0], ["Ni", "4c", 0, 0, 0], ["B", "4b", 0.25, 0, 0.5], ["B", "8m", 0, 0.135, 0.4598], ["O", "4g", 0, 0.25, 0.3258], ["O", "8m", 0, 0.1398, 0.7636], ["O", "16o", 0.1475, 0.0758, 0.3177]], "relaxed_in": "r²SCAN+U (U = 2.4 eV on Ni)", "starting_structure": "a calculated one from the Open Quantum Materials Database"}, "ground_state": {"method": "r²SCAN+U", "program": "dft", "energy_above_hull_meV_per_atom": 0, "magnetic_order": "antiferromagnetic"}, "notes_on_the_results": {"notes": ["The conductivity would be 10% higher without four-phonon scattering, and unchanged in the relaxation-time approximation.", "Our own correction for the longest sound waves, which phono3py's mesh samples poorly, gives 13% of the conductivity.", "The grains' walls are taken to scatter every phonon. The conductivity in grains includes 0.96 W/(m K) of tunnelling, which was calculated again with the walls' scattering added to the modes' widths. The values by axis within one grain include tunnelling.", "Tunnelling isn't calculated again for the mean values without four-phonon scattering and with one isotope of each element, but is held at 0.96 W/(m K).", "By the fitted force constants, the lowest optical mode at Γ is 84 cm⁻¹, with 91% of its kinetic energy on La; and the lowest mode of the waves that double the cell, at the zone-boundary point q = (1, 0, 0) ≡ (0, 1, 0), is 74 cm⁻¹, with 100% of its kinetic energy on La. A mode can be low because its atoms are heavy, so these shares needn't show which atom is held most loosely.", "A separate calculation of its harmonic spectrum, by frozen waves, found no imaginary mode at its own wavevectors."]}, "run_times": {"this_property": ["Drawing of randomly displaced supercells: 2 s on 4 vCPUs (AMD EPYC).", "r²SCAN+U single point, 62 runs (spin-polarised): from 13 s (96 atoms, 2 k-points) to 55 s (120 atoms, 9 k-points) on 16 vCPUs, summing to 24 min.", "PBEsol+U single point (24 atoms, 54 k-points, spin-polarised): 19 s on 4 vCPUs (AMD EPYC).", "PBEsol+U single point (24 atoms, 192 k-points, spin-polarised): 15 s on 16 vCPUs (AMD EPYC).", "PBEsol+U relaxation (24 atoms, 54 k-points, spin-polarised, 7 steps): 14 s on 16 vCPUs (AMD EPYC).", "PBEsol+U single point with band energies, 3 runs (24 atoms, 192 k-points, spin-polarised): from 18 s (bands at 32 k-points) to 27 s (bands at 98 k-points) on 16 vCPUs (AMD EPYC), summing to 64 s.", "PBEsol+U DFPT permittivity and Born charges with their ground state (24 atoms, 54 k-points, further k-points of its own for the field's response, spin-polarised): 40 s on 16 vCPUs (AMD EPYC).", "phono3py and FourPhonon, phonon Boltzmann transport with three-phonon scattering and randomly sampled four-phonon processes, after a fit of force constants to given forces (24 atoms, 270 three-phonon q-points): 5.6 min on 16 vCPUs (AMD EPYC).", "Together these used 8.4 vCPU-hours."]}}